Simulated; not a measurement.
{"formula": "Sr3TeO4Br2", "space_group": "Amm2", "property": "Bader charges", "method": {"name": "r²SCAN, with Bader's analysis of the density", "program": "our DFT code", "known_error": "In our tests on over 100 crystals, our DFT code's and VASP's mean charges of an element differed by 0.01 e in the median, and by about 0.3 e at most, in perchlorates, where our DFT code's match a calculation with all the electrons."}, "notes": ["Sites are numbered by element in the order of the structure's list, and are given only where an element's atoms differ by 0.05 e or more.", "A Bader charge is not an oxidation state: in a salt it's usually smaller, and in an alloy it also counts how the atoms share the space.", "Our own script averages the atoms' charges, and gives any maximum of the density on a bond between two like atoms of a non-metal or metalloid to those atoms.", "The values leave out spin–orbit coupling.", "The remaining notes are on the crystal's structure and ground state.", "The gap in r²SCAN is typically 20 to 30% too narrow, by our tests."], "structure": {"cell": {"a": 5.696, "b": 5.703, "c": 13.208}, "sites": [["Sr", "2a", 0, 0, 0], ["Sr", "2a", 0, 0, 0.3115], ["Sr", "2b", 0.5, 0, 0.5053], ["Te", "2b", 0.5, 0, 0.8435], ["Br", "2a", 0, 0, 0.6332], ["Br", "2b", 0.5, 0, 0.1448], ["O", "8f", 0.2714, 0.2292, 0.8991]], "relaxed_in": "r²SCAN", "starting_structure": "a calculated one, made by putting other elements into a structure from the Materials Project or the Crystallography Open Database and relaxing it with the learned potential PET-OMat"}, "values": {"mean_charges_e": {"Sr": 1.61, "Te": 2.27, "Br": -0.83, "O": -1.36}, "charges_of_unlike_sites_e": {"Sr1": 1.58, "Sr2": 1.64, "Sr3": 1.6}, "mean_basin_volumes_Å3": {"Sr": 18.3, "Te": 20.1, "Br": 39.3, "O": 15.2}}, "ground_state": {"method": "r²SCAN", "program": "our DFT code", "energy_above_hull_meV_per_atom": 0, "magnetic_order": "none"}, "run_times": {"this_property": ["Our DFT code, r²SCAN single point with Bader charges (10 atoms, 200 k-points): 17 s on 4 vCPUs (Intel Xeon)."]}}